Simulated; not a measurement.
{"formula": "LaSc2MgPt2", "space_group": "P-3m1", "property": "orbital make-up of the electronic states", "method": {"name": "r²SCAN, with Löwdin's projections of the states", "program": "our DFT code", "known_error": "In our tests on 61 crystals, our DFT code and VASP agreed within 0.05 eV on a centre and 1 point on a share nine times in ten, but another choice of orbitals often changes a share by 10 to 60% of itself, and typically moves a centre by 0.1 eV, or by 0.3 for an early metal's d and 0.7 for a metal's p."}, "notes": ["Our DFT code projects the states on free atoms' orbitals, made orthogonal by Löwdin's method, and our own script averages over energy, so counts and shares are approximate.", "A shell's centre is the mean energy of the middle 80% of its filled states, over all its element's atoms, and its marks are the means around their 10% and 90% points. Its count includes its share of the bonds, so a formally empty shell has one too.", "Energies are from the Fermi level, and states are counted down to −12 eV, or −17 for La 5d and Sc 3d. A shell may have gaps between its marks, so its centre is a mean and needn't be a level. Weight in a distant band can pull a mark far out, and the centre too.", "Densities of states are of both spins, and are converged to about 5%, except beside narrow peaks and in dips. Those at the Fermi level are averaged over about 0.1 eV, so beside a steep edge they take in its tail.", "The rest of the states lies in shells that aren't named, such as most elements' outer s, or in no orbital, as between the atoms. Most metals' empty p shells aren't projected on, so their neighbours' counts and shares take in part of that weight.", "The d shells of La and Sc are wide enough to take in part of the neighbours' states, so their weight in the filled states and at the Fermi level can be too high.", "The f shell of La is empty in the free atom, so its count is mixed in from other states, and its weight in the filled states and at the Fermi level depends much on the projection.", "These states are calculated without spin–orbit coupling, which would split Pt 5d."], "values": {"filled_shells": {"La 5d": {"electrons_per_atom": 2.4, "centre_eV": -1.88, "lower_mark_eV": -4.3, "upper_mark_eV": -0.2}, "La 4f": {"electrons_per_atom": 0.1, "centre_eV": -1.83, "lower_mark_eV": -3.8, "upper_mark_eV": -0.2}, "Sc 3d": {"electrons_per_atom": 1.9, "centre_eV": -2.14, "lower_mark_eV": -4.2, "upper_mark_eV": -0.2}, "Pt 5d": {"electrons_per_atom": 9.0, "centre_eV": -3.55, "lower_mark_eV": -4.1, "upper_mark_eV": -2.9}}, "states_at_the_fermi_level_per_eV_per_atom": 0.76, "mean_states_per_eV_per_atom_in_ranges_from_the_fermi_level": {"−1.5 to 0 eV": 0.54, "−0.3 to 0 eV": 0.89, "0 to 0.3 eV": 0.67, "0 to 1.5 eV": 0.71}, "shares_at_the_fermi_level_percent": {"Sc 3d": 38, "La 5d": 28, "Pt 5d": 5, "La 4f": 2, "the rest": 27}, "states_at_the_fermi_level_per_eV_per_atom_of_its_element": {"La 5d": 1.28, "La 4f": 0.09, "Sc 3d": 0.86, "Pt 5d": 0.12}}, "structure": {"cell": {"a": 4.745, "c": 6.773}, "sites": [["La", "1a", 0, 0, 0], ["Sc", "2d", "1/3", "2/3", 0.3371], ["Mg", "1b", 0, 0, 0.5], ["Pt", "2d", "1/3", "2/3", 0.7296]], "relaxed_in": "r²SCAN", "starting_structure": "a calculated one from the Alexandria database"}, "ground_state": {"method": "r²SCAN", "program": "our DFT code", "energy_above_hull_meV_per_atom": 52, "magnetic_order": "none"}, "notes_on_the_results": {"notes": ["Within 1.5 eV of the Fermi level the density of states, per eV and atom and averaged over about 0.1 eV, is highest (1.81) at the upper end of that range. Within 1.5 eV of the Fermi level it is lowest (0.29) at −1.25 eV."]}, "run_times": {"this_property": ["Our DFT code, r²SCAN single point with density of states (6 atoms, 486 k-points, 2,560-point k-mesh for the density of states): 12 s on 16 vCPUs (AMD EPYC)."]}}